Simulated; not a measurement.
{"formula": "Ca2LaRuO6", "space_group": "Pc", "property": "surface energy and band edges", "of": {"face": "(0 1 0)", "termination": "O, with O at 0.24 Å and CaO at 0.99 Å beneath it as cut"}, "method": {"name": "r²SCAN on a slab, with HSE06 for the band edges that are marked so", "program": "dft", "known_error": "Magnets with a gap are untested, and on ten faces of other crystals ionisation energies were on average 0.8 eV too low in r²SCAN and 0.4 eV off in HSE06, and up to 1.7 and 1.1 too low."}, "notes": ["The slab was started in the crystal's magnetic order, and no other was tried at the face.", "The band edges are the crystal's own, and leave out the face's states in the gap.", "The moments are sizes, for each element's outermost atoms, however deep those lie. Each is within a sphere whose radius is about 0.4 of its atom's shortest bond, so a change in that bond at the face changes the value by that alone.", "The cut breaks 17.7 Ca–O (2.25 to 2.68 Å) and 4.4 Ru–O (1.96 Å) bonds per nm², for the two new faces together.", "The slab's atoms weren't shaken in DFT, so any distortion that orders the orbitals at the face may have been missed. In our tests with a U on six faces whose ions have a choice of orbitals, shaking lowered two surface energies, by 12 and 23%.", "The slab is bare and stoichiometric. A learned potential (PET-OMat) chose its cut and starting positions, from which r²SCAN relaxed it, with its middle held. A reconstruction may have been missed.", "The remaining notes are on the crystal's structure and ground state.", "r²SCAN can choose the wrong magnetic order, or give one to a crystal that really has none."], "caution": "The crystal's structure or ground state is in some doubt; see the notes after the results.", "structure": {"cell": {"a": 5.603, "b": 5.854, "c": 9.805, "beta": 124.66}, "sites": [["Ca", "2a", 0, 0.1905, 0], ["Ca", "2a", 0.2649, 0.2467, 0.7475], ["La", "2a", 0.5256, 0.305, 0.4938], ["Ru", "2a", 0.7631, 0.2497, 0.2453], ["O", "2a", 0.0978, 0.2018, 0.4751], ["O", "2a", 0.423, 0.2932, 0.0181], ["O", "2a", 0.5323, 0.0679, 0.2967], ["O", "2a", 0.6549, 0.4703, 0.8099], ["O", "2a", 0.8767, 0.0264, 0.6816], ["O", "2a", 0.9968, 0.4298, 0.1947]], "relaxed_in": "r²SCAN", "starting_structure": "a calculated one from the Materials Project", "slab": {"atoms": 120, "thickness_A": 17.6, "surface_cell": {"a": 9.8, "b": 9.84, "gamma": 110.4}}}, "values": {"surface_energy_J_per_m2": 1.15, "ionisation_energy_eV": 5.55, "electron_affinity_eV": 4.01, "ionisation_energy_hse06_eV": 6.54, "electron_affinity_hse06_eV": 3.69, "gap_at_face_eV": 1.35, "filled_surface_states_above_valence_top_eV": 0.19, "tensile_surface_stress_averaged_over_directions_N_per_m": 0.3, "outer_atoms_move_out_from_slab_middle_A": {"O": -0.4}, "moment_within_spheres_of_topmost_atoms_μB": {"Ru": 1.39}, "their_moment_within_spheres_in_the_crystal_μB": {"Ru": 1.6}}, "ground_state": {"method": "r²SCAN", "program": "dft", "energy_above_hull_meV_per_atom": 0, "magnetic_order": "antiferromagnetic"}, "notes_on_the_results": {"notes": ["The remaining notes are on the crystal's structure and ground state.", "Without a U, the gap in r²SCAN of a compound with moments on an open d shell can be several times too narrow.", "The ground state leaves out spin–orbit coupling, which is strong on Ru, and can change or remove the moments, and with them the order and any gap."]}, "run_times": {"this_property": ["The learned potential PET-OMat, first guess at the structure, which DFT may not use (40 atoms): 10 s on 4 vCPUs (Intel Xeon).", "The learned potential PET-OMat, screening and relaxations of candidate slabs, 6 runs: from 12 s (at most 96 atoms) to 12 min (at most 200 atoms, 9 faces) on 16 vCPUs (AMD EPYC), summing to 26 min.", "r²SCAN relaxation in a fixed cell, 4 runs (4 k-points, spin-polarised, cell with vacuum): from 94 s (80 atoms, 6 steps) to 3.0 min (120 atoms, 7 steps) on 16 vCPUs (AMD EPYC), summing to 9.8 min.", "r²SCAN single point, 18 runs (spin-polarised): from 17 s (40 atoms, 3×3×3 k-mesh) to 15 min (200 atoms, 6 k-points, cell with vacuum) on 16 vCPUs, summing to 78 min.", "r²SCAN single point, 5 runs (spin-polarised, cell with vacuum): from 8.8 min (120 atoms, 49 k-points) to 36 min (200 atoms, 30 k-points) on 32 vCPUs, summing to 96 min.", "r²SCAN single point with band energies, 3 runs (spin-polarised): from 18 s (40 atoms, 16 k-points, bands at 1 k-point) to 7.8 min (120 atoms, 9 k-points, bands at 14 k-points, cell with vacuum) on 16 vCPUs (AMD EPYC), summing to 14 min.", "HSE06 single point with band energies (40 atoms, 16 k-points, bands at 3 k-points, spin-polarised): 76 s on 32 vCPUs (AMD EPYC).", "HSE06 single point, 2 runs (80 atoms, 4 k-points, spin-polarised, cell with vacuum): 5.7 to 6.3 min each on 16 vCPUs (AMD EPYC).", "Together these used 89 vCPU-hours.", "These runs were for 7 cuts of its faces together."]}}